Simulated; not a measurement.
{"formula": "LaMg2Sb2", "space_group": "I4/mmm", "property": "relaxed structure and formation energy", "method": {"name": "r²SCAN+rVV10", "program": "dft"}, "notes": ["A learned potential took the relaxation's first steps, and DFT finished it. No distortion of lower symmetry was looked for, except any that an order of spins or orbitals brings, so the crystal may be unstable against one.", "The values with spin–orbit coupling rest on a further run, with no atom moved and the spins started along c. All the others leave it out.", "The hull is built from a list of measured and predicted phases of these elements, in the same method. Most of those were relaxed by a learned potential and then loosely by DFT, which in a few left the potential's cell as it was.", "The states at the Fermi level are averaged over about 0.1 eV.", "The formation energy is relative to double hcp La, hcp Mg and rhombohedral Sb."], "caution": "Some of these results are doubtful; see the notes after them.", "structure": {"cell": {"a": 4.33, "c": 14.26}, "sites": [["La", "2a", 0, 0, 0], ["Mg", "4d", 0, 0.5, 0.25], ["Sb", "4e", 0, 0, 0.3822]], "relaxed_in": "r²SCAN+rVV10", "before_relaxation": {"source": "a calculated one from the Alexandria database", "space_group": "I4/mmm", "cell": {"a": 4.349, "c": 14.413}, "sites": [["La", "2a", 0, 0, 0], ["Mg", "4d", 0, 0.5, 0.25], ["Sb", "4e", 0, 0, 0.3847]]}}, "values": {"formation_energy_eV_per_atom": -0.75, "energy_above_hull_meV_per_atom": 105, "cohesive_energy_eV_per_atom": 3.44, "band_gap_eV": 0.0, "states_at_fermi_level_per_eV_per_atom": 0.33, "unenhanced_sommerfeld_coefficient_mJ_per_K2_per_mol_of_atoms": 0.77, "density_g_per_cm3": 5.35, "volume_Å3_per_atom": 26.74, "magnetic_order": "antiferromagnetic", "kind_of_order_is_decided_in_this_method": false, "net_moment_μB_per_formula_unit": 0.0, "formation_energy_with_spin_orbit_eV_per_atom": -0.749, "band_gap_with_spin_orbit_eV": 0.0, "states_at_fermi_level_with_spin_orbit_per_eV_per_atom": 0.33, "dimensions_of_bonding": 3, "is_polar": false, "nearest_neighbours_Å": {"Mg–Sb": 2.87, "La–Sb": 3.49}, "neighbours": {"La": "8 Sb at 3.49 Å [distorted cube]", "Mg": "4 Sb at 2.87 Å and 4 Mg at 3.06 Å", "Sb": "4 Mg at 2.87 Å, 1 Sb at 3.36 Å and 4 La at 3.49 Å"}, "lowest_mixture_of_other_formulas": [{"formula": "LaMg3Sb3", "space_group": "R-3", "share_of_atoms": 0.7, "formation_energy_eV_per_atom": -0.786, "structure_is_from": "Alexandria"}, {"formula": "LaSb", "space_group": "Fm-3m", "share_of_atoms": 0.2, "formation_energy_eV_per_atom": -1.52, "structure_is_from": "the Materials Project"}, {"formula": "Mg", "share_of_atoms": 0.1}], "energy_above_that_mixture_meV_per_atom": 105}, "notes_on_the_results": {"notes": ["Another structure of this formula, one from Alexandria in space group P-3m1, lies 105 meV per atom below the crystal. That structure has a formation energy of −0.855 eV per atom and 28.8 Å³ per atom, and is listed with 5 atoms in its primitive cell. On its own mesh of k-points, that structure's gap is zero in r²SCAN+rVV10.", "The magnetic order is undecided, since the lowest states are too close to rank with confidence. Only some starts reach its moments, and DFT often gives such a metal moments that the real one lacks, so this one's may not be real."], "on_the_method": {"known_error": "On compounds with a large volume per atom in our tests, it missed measured formation enthalpies by 0.06 eV per atom and volumes by 1.7% on average. Its competing phases and elements may have used any of our builds. Put on one zero, their energies agreed within 0.13 meV per atom in nine of ten, but about one magnetic run in fifty ended in another state."}}, "run_times": {"relaxation_and_ground_state": ["The learned potential PET-MAD, first guess at the structure, which DFT may not use (5 atoms): 8 s on 4 vCPUs (AMD EPYC).", "r²SCAN+rVV10 single point, 11 runs: from 7 s (5 atoms, 243 k-points, light settings) to 31 s (5 atoms, 800 k-points, spin-polarised) on 4 vCPUs (Intel Xeon), summing to 3.1 min.", "r²SCAN+rVV10 single point, 4 runs (spin-polarised): from 5 s (10 atoms, 128 k-points, light settings) to 18 s (20 atoms, 108 k-points, light settings) on 16 vCPUs, summing to 45 s.", "r²SCAN+rVV10 relaxation, 2 runs (5 atoms, 288 k-points, spin-polarised, 4 steps): 5 to 6 s each on 16 vCPUs.", "r²SCAN+rVV10 single point with band energies (10 atoms, 392 k-points, bands at 102 k-points, spin-polarised): 18 s on 16 vCPUs (Intel Xeon).", "r²SCAN+rVV10 single point with density of states (10 atoms, 98 k-points, 784-point k-mesh for the density of states, spin-polarised): 8 s on 16 vCPUs (AMD EPYC).", "r²SCAN+rVV10+SOC single point with density of states (10 atoms, 98 k-points, 784-point k-mesh for the density of states): 65 s on 16 vCPUs (Intel Xeon).", "Together these used 52 vCPU-minutes."]}}